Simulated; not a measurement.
{"material": "amorphous SiO₂/largely crystalline HfO₂ with an oxide layer of 75% Bi and 25% La", "family": "dipole layers between amorphous silica and largely crystalline hafnia", "design": {"dopant": "La", "codopant": "Bi", "share": 75}, "added_cations_1e14_per_cm2": {"Bi": 5.44, "La": 1.81}, "method": "Learned potentials made this structure. NEP89 quenched the two films, and PET-MAD relaxed them, and then, with every mass set to 25 u, melted the middle of the stack at 5000 K, held it at 3200 K for 4.5 ps, cooled it to 1400 K in 9 ps and then to 100 K, and relaxed it. r²SCAN at 500 eV (PAW, Γ point, dipole correction) then relaxed it for up to 12 steps, towards 0.12 eV/Å. Atoms tagged 0 stayed where the potentials put them, and those tagged 2 moved as one body. The undoped stacks' and crystalline oxides' values were calculated beforehand in the DFT code, with the same PAW files. A threshold shift is the vacuum step of a blank, which is the same stack with a layer of HfO₂, less this stack's.", "check_against_measurements": "This method missed its check: for six elements, differences between mean shifts were 0.32 V off, where 0.25 was allowed and predicting no change gives 0.44. That supports a large change's direction, and not its size. The other quantities are unchecked. No measured shift was compared for Bi.", "limits": "There is no silicon channel, gate metal or fixed charge, and the layer was put at the interface by hand. The potentials have no explicit long-range electrostatics. PET-MAD's energies favour large dipoles more than r²SCAN's do, so it probably exaggerates differences between layers. The slab's free faces can set its gap. The melt's height is fixed by an assumed volume for each oxide, which the added thickness mostly repeats.", "note": "This is one small glass. Its step scatters from glass to glass by 0.6 to 1.2 V, depending on the layer, so only the mean of many is a prediction. A state's shares are as the DFT code divides it among the atoms, and another division would give other shares.", "zero_of_the_shifts": "The blank only adds HfO₂ to HfO₂, which should shift nothing, yet its vacuum step lies 0.26 ± 0.05 V from that of the stack with no layer, for an unknown cause. So the zero of these shifts is unsure by about that much, and those from the blank were mostly more negative than the measured ones.", "threshold_shift_of_all_cells_V": {"mean": -0.705, "standard_error": 0.06, "cells": 126, "mean_from_the_stack_with_no_layer": -0.448}, "r2SCAN": {"vacuum_step_hafnia_less_silica_eV": -0.126, "slab_gap_eV": 2.08, "highest_filled_state_shares": {"O": 0.96, "Si": 0.0, "Hf": 0.04, "Bi": 0.0, "La": 0.0}, "lowest_empty_state_shares": {"O": 0.4, "Si": 0.03, "Hf": 0.0, "Bi": 0.57, "La": 0.0}, "threshold_shift_V": -0.759, "largest_force_left_eV_per_angstrom": 0.668, "dopants": {"Bi": {"effective_coordination_number": 3.11, "oxygen_bond_angstrom": 2.142, "share_of_its_oxygens_on_Si": 0.5, "share_of_its_oxygens_on_Hf": 0.44}, "La": {"effective_coordination_number": 5.13, "oxygen_bond_angstrom": 2.4, "share_of_its_oxygens_on_Si": 0.5, "share_of_its_oxygens_on_Hf": 0.58}}, "Si_O_Si_bridges": 42, "oxygens_on_one_Si": 12, "O_O_bonds": 0}, "structure_from_the_learned_potentials": {"cell_angstrom": [10.5, 10.5, 30.0], "elements": "O Si O O O O Si O O O Si O O Si O O Si Si Si O O Si O O O Si Si O Si O O O Si O O Si Si O O Si O Si O Si O O O O Si Si O O Si O O Si O O Si O O O O O O O Si O O O Si O O O Hf O O O O O Hf O O Hf O O Hf O O O Hf O O O Hf O O O Hf O Hf O O O O O O O O O O O Hf O O Hf Hf Hf O O Hf O O Hf Hf Hf Hf Hf Hf Hf O O O Hf Hf Hf O O O O O O Hf O Bi O O O O La O Bi Bi La O O O O Bi O O Bi O Bi", "tags": "01001000101100110111010010110011010010011000100000010010000101110110111111221222111211221221211221211122211212222211212222212122211111112111121211111111111111111111", "positions_angstrom": [[7.891, 5.193, 6.59], [9.213, 2.114, 11.011], [6.822, 0.282, 8.319], [1.609, 0.13, 8.27], [2.341, 1.235, 10.354], [0.536, 1.276, 6.148], [8.693, 3.921, 7.254], [8.406, 7.182, 8.291], [6.661, 9.922, 12.464], [0.491, 7.145, 8.183], [8.701, 4.825, 10.324], [7.931, 1.813, 10.074], [2.058, 3.404, 5.64], [9.74, 7.282, 9.229], [9.589, 6.181, 10.398], [7.032, 8.842, 10.151], [4.563, 2.6, 8.528], [2.444, 7.923, 11.622], [3.909, 5.921, 13.716], [7.206, 5.07, 10.916], [5.439, 8.671, 8.023], [10.164, 8.888, 11.473], [3.94, 5.146, 5.501], [1.858, 6.798, 5.91], [2.607, 4.976, 10.034], [4.308, 0.776, 6.199], [5.894, 5.899, 11.385], [2.902, 9.478, 11.782], [6.03, 9.64, 9.173], [7.02, 7.79, 6.117], [9.591, 0.431, 15.082], [10.486, 8.547, 14.895], [7.302, 1.797, 8.585], [9.922, 8.738, 9.882], [4.41, 7.724, 5.755], [0.564, 7.515, 6.587], [7.212, 8.622, 11.748], [9.622, 7.086, 5.959], [4.414, 2.258, 5.451], [3.591, 0.298, 11.052], [0.193, 10.291, 11.891], [1.221, 1.483, 9.072], [6.127, 2.892, 8.626], [3.434, 6.524, 6.237], [4.965, 5.197, 12.584], [3.928, 3.719, 7.574], [5.436, 10.142, 5.842], [4.317, 1.161, 7.791], [8.194, 6.815, 6.71], [3.628, 3.622, 5.985], [8.135, 2.38, 7.301], [3.026, 4.696, 14.278], [0.884, 2.815, 6.569], [3.536, 6.479, 7.847], [10.408, 1.718, 9.947], [1.424, 10.497, 6.648], [8.848, 4.271, 8.814], [2.868, 0.084, 5.912], [5.616, 8.594, 6.406], [8.976, 1.551, 12.483], [0.703, 9.109, 6.329], [6.379, 7.267, 12.125], [4.006, 1.163, 12.368], [4.784, 10.268, 10.08], [10.112, 3.799, 6.48], [4.268, 2.76, 10.095], [3.475, 6.213, 9.442], [1.507, 2.741, 8.085], [4.993, 6.101, 10.067], [8.772, 8.358, 12.163], [9.269, 9.414, 15.673], [0.845, 7.815, 11.919], [10.335, 3.189, 16.621], [2.857, 9.643, 14.939], [10.106, 0.621, 23.02], [8.359, 10.005, 22.733], [6.72, 0.634, 20.835], [6.607, 9.683, 24.545], [8.357, 7.281, 22.541], [8.354, 2.031, 22.533], [0.572, 2.51, 18.473], [5.838, 6.592, 18.276], [0.654, 5.544, 15.676], [4.855, 8.535, 24.122], [10.162, 5.984, 20.927], [6.817, 3.155, 20.147], [1.355, 8.537, 24.126], [1.355, 4.758, 22.735], [3.304, 0.725, 20.847], [4.855, 10.006, 22.73], [8.355, 3.282, 24.119], [3.126, 9.892, 17.677], [8.356, 4.756, 22.733], [6.617, 1.544, 14.624], [8.548, 7.055, 20.431], [3.107, 1.99, 24.489], [3.11, 7.241, 24.498], [1.123, 2.566, 14.069], [6.606, 5.87, 23.024], [0.682, 4.755, 18.46], [9.942, 10.015, 19.136], [4.725, 4.481, 19.352], [4.853, 4.758, 22.734], [6.602, 7.242, 24.493], [6.605, 1.99, 24.487], [2.836, 5.854, 20.762], [10.158, 3.224, 20.238], [4.852, 7.282, 22.538], [9.519, 9.352, 17.251], [4.853, 2.031, 22.533], [10.102, 1.989, 24.492], [1.355, 10.006, 22.732], [3.105, 0.621, 23.018], [1.352, 7.284, 22.543], [3.039, 6.998, 17.698], [8.503, 2.061, 20.444], [8.357, 8.534, 24.124], [4.064, 6.56, 19.285], [3.104, 9.683, 24.546], [1.352, 2.034, 22.536], [4.854, 3.282, 24.119], [10.107, 9.681, 24.549], [10.103, 7.239, 24.501], [9.495, 5.03, 17.171], [10.105, 5.872, 23.027], [1.202, 4.729, 20.402], [1.354, 3.284, 24.121], [6.607, 0.619, 23.018], [3.104, 5.872, 23.026], [3.523, 8.356, 16.272], [8.655, 6.042, 15.549], [0.88, 8.783, 19.781], [9.21, 1.46, 18.592], [6.736, 4.82, 19.04], [2.544, 9.81, 19.66], [4.333, 2.588, 20.328], [6.605, 4.43, 24.547], [6.902, 6.011, 20.767], [8.19, 8.888, 19.717], [1.204, 0.663, 18.802], [7.848, 8.853, 15.202], [10.105, 4.43, 24.549], [1.594, 3.753, 15.493], [3.103, 4.43, 24.549], [3.947, 1.169, 16.875], [5.315, 9.028, 16.412], [9.764, 0.497, 20.919], [2.832, 7.55, 10.116], [7.698, 4.16, 17.386], [6.685, 7.145, 16.187], [2.347, 2.566, 16.979], [2.96, 3.459, 11.462], [8.58, 2.194, 14.467], [1.222, 0.255, 13.814], [3.065, 6.941, 12.745], [4.798, 1.479, 18.735], [8.598, 6.156, 18.63], [4.238, 8.549, 19.871], [5.419, 0.002, 13.98], [4.511, 6.826, 14.92], [9.418, 3.732, 11.267], [6.132, 9.789, 19.398], [2.419, 3.127, 19.909], [10.12, 6.61, 14.164]]}, "structure_after_r2SCAN": {"cell_angstrom": [10.5, 10.5, 30.0], "elements": "O Si O O O O Si O O O Si O O Si O O Si Si Si O O Si O O O Si Si O Si O O O Si O O Si Si O O Si O Si O Si O O O O Si Si O O Si O O Si O O Si O O O O O O O Si O O O Si O O O Hf O O O O O Hf O O Hf O O Hf O O O Hf O O O Hf O O O Hf O Hf O O O O O O O O O O O Hf O O Hf Hf Hf O O Hf O O Hf Hf Hf Hf Hf Hf Hf O O O Hf Hf Hf O O O O O O Hf O Bi O O O O La O Bi Bi La O O O O Bi O O Bi O Bi", "tags": "01001000101100110111010010110011010010011000100000010010000101110110111111221222111211221221211221211122211212222211212222212122211111112111121211111111111111111111", "positions_angstrom": [[7.891, 5.193, 6.59], [9.222, 2.098, 10.973], [6.822, 0.282, 8.319], [1.609, 0.13, 8.27], [2.309, 1.246, 10.322], [0.536, 1.276, 6.148], [8.693, 3.921, 7.254], [8.406, 7.182, 8.291], [6.688, 10.025, 12.282], [0.491, 7.145, 8.183], [8.75, 4.814, 10.325], [7.909, 1.837, 10.074], [2.058, 3.404, 5.64], [9.74, 7.282, 9.229], [9.631, 6.177, 10.396], [7.085, 8.836, 10.072], [4.563, 2.6, 8.528], [2.544, 7.968, 11.609], [4.102, 6.045, 13.715], [7.277, 5.073, 10.942], [5.439, 8.671, 8.023], [10.258, 8.947, 11.422], [3.94, 5.146, 5.501], [1.858, 6.798, 5.91], [2.693, 4.989, 10.059], [4.308, 0.776, 6.199], [5.982, 5.955, 11.361], [2.973, 9.529, 11.771], [6.03, 9.64, 9.173], [7.02, 7.79, 6.117], [9.904, 0.633, 14.984], [10.436, 8.648, 14.6], [7.302, 1.797, 8.585], [9.966, 8.754, 9.845], [4.41, 7.724, 5.755], [0.564, 7.515, 6.587], [7.28, 8.698, 11.673], [9.622, 7.086, 5.959], [4.414, 2.258, 5.451], [3.605, 0.379, 11.03], [0.296, 10.338, 11.863], [1.221, 1.483, 9.072], [6.127, 2.892, 8.626], [3.434, 6.524, 6.237], [5.097, 5.278, 12.589], [3.928, 3.719, 7.574], [5.436, 10.142, 5.842], [4.317, 1.161, 7.791], [8.194, 6.815, 6.71], [3.628, 3.622, 5.985], [8.135, 2.38, 7.301], [3.224, 4.834, 14.335], [0.884, 2.815, 6.569], [3.536, 6.479, 7.847], [10.358, 1.681, 9.865], [1.424, 10.497, 6.648], [8.848, 4.271, 8.814], [2.868, 0.084, 5.912], [5.616, 8.594, 6.406], [8.983, 1.521, 12.432], [0.703, 9.109, 6.329], [6.484, 7.33, 12.068], [3.795, 1.321, 12.335], [4.807, 10.305, 10.083], [10.112, 3.799, 6.48], [4.246, 2.706, 10.086], [3.538, 6.212, 9.448], [1.507, 2.741, 8.085], [5.084, 6.12, 10.032], [8.845, 8.436, 12.094], [9.343, 9.642, 15.338], [0.93, 7.85, 11.865], [10.35, 3.242, 16.37], [2.905, 9.541, 14.898], [10.023, 0.677, 22.725], [8.276, 10.06, 22.438], [6.664, 0.764, 20.572], [6.524, 9.738, 24.25], [8.274, 7.337, 22.246], [8.271, 2.087, 22.239], [0.536, 2.518, 18.21], [5.717, 6.628, 18.021], [0.616, 5.586, 15.391], [4.772, 8.591, 23.827], [10.046, 6.006, 20.619], [6.839, 3.3, 19.949], [1.272, 8.593, 23.831], [1.272, 4.814, 22.441], [3.211, 0.754, 20.513], [4.772, 10.061, 22.436], [8.272, 3.338, 23.825], [3.226, 9.963, 17.574], [8.273, 4.812, 22.439], [6.986, 1.685, 14.794], [8.471, 7.148, 20.156], [3.024, 2.046, 24.194], [3.027, 7.297, 24.203], [1.25, 2.764, 13.822], [6.523, 5.926, 22.73], [0.621, 4.816, 18.202], [9.782, 10.066, 18.837], [4.663, 4.491, 19.089], [4.77, 4.813, 22.439], [6.519, 7.298, 24.198], [6.522, 2.046, 24.192], [2.766, 5.839, 20.506], [10.134, 3.234, 19.981], [4.769, 7.338, 22.243], [9.249, 9.318, 16.903], [4.77, 2.087, 22.239], [10.019, 2.045, 24.198], [1.272, 10.062, 22.438], [3.022, 0.677, 22.724], [1.269, 7.34, 22.248], [2.954, 7.102, 17.516], [8.446, 2.132, 20.161], [8.274, 8.59, 23.829], [3.978, 6.59, 19.084], [3.021, 9.739, 24.251], [1.269, 2.089, 22.241], [4.771, 3.338, 23.824], [10.024, 9.737, 24.254], [10.02, 7.295, 24.207], [9.494, 5.092, 16.924], [10.022, 5.928, 22.732], [1.1, 4.757, 20.155], [1.271, 3.34, 23.827], [6.524, 0.675, 22.723], [3.021, 5.928, 22.731], [3.723, 8.36, 16.175], [8.619, 6.21, 15.364], [0.656, 8.785, 19.475], [9.137, 1.516, 18.297], [6.654, 4.852, 18.77], [2.365, 9.798, 19.42], [4.21, 2.649, 20.078], [6.522, 4.486, 24.252], [6.83, 6.1, 20.444], [8.006, 8.932, 19.332], [1.099, 0.629, 18.45], [7.842, 9.31, 14.765], [10.022, 4.485, 24.255], [1.685, 3.866, 15.316], [3.02, 4.486, 24.254], [3.964, 1.228, 16.688], [5.493, 9.25, 16.463], [9.675, 0.506, 20.605], [2.942, 7.585, 10.11], [7.758, 4.177, 17.205], [7.107, 7.58, 16.493], [2.359, 2.611, 16.779], [3.009, 3.424, 11.538], [8.859, 2.423, 14.356], [1.547, 0.366, 13.654], [3.177, 7.006, 12.742], [4.886, 1.622, 18.5], [8.528, 6.339, 18.274], [4.056, 8.537, 19.723], [6.082, -0.074, 14.223], [4.745, 6.992, 14.87], [9.481, 3.711, 11.241], [5.866, 9.875, 19.263], [2.321, 3.144, 19.597], [10.057, 6.679, 13.911]]}, "run_times": ["melt and quench of 2 cells with the learned potential PET-MAD, 64 runs (164 atoms): 2,636 to 8,797 s each on 4 vCPUs (AMD EPYC, Intel Xeon).", "r²SCAN relaxation, 127 runs (164 atoms): 116 to 1,249 s each on 16 vCPUs (AMD EPYC, Intel Xeon).", "HSE06 single point, 4 runs (164 atoms): 659 to 1,110 s each on 16 vCPUs (Intel Xeon)."]}